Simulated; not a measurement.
{"formula": "BaW2O6", "space_group": "C2/m", "property": "orbital make-up of the electronic states", "method": {"name": "r²SCAN+U (U = 3 eV on W), with Löwdin's projections of the states", "program": "our DFT code", "known_error": "In our tests on eleven compounds of Cr to Ni, VASP's U, which acts on other orbitals than our DFT code's, gave the d states 1 to 9 points more of the valence edge, in one made the lowest empty state another band's, and moved the d states' centre up by up to 0.4 eV and the anion's p down by up to 0.6 in the five where those were compared, while another choice of orbitals often changes a share by 10 to 60% of itself."}, "notes": ["Our DFT code projects the states on free atoms' orbitals, made orthogonal by Löwdin's method, and our own script averages over energy, so counts and shares are approximate.", "A shell's centre is the mean energy of the middle 80% of its filled states, over all its element's atoms, and its marks are the means around their 10% and 90% points. Its count includes its share of the bonds, so a formally empty shell has one too.", "What a shell has below the lowest energy that is counted, as in the 2s bands of N, O and F, is left out, so its count can be short.", "Energies are from the valence-band top, and states are counted down to −12 eV, or −17 for Ba 5p. A shell may have gaps between its marks, so its centre is a mean and needn't be a level. Weight in a distant band can pull a mark far out, and the centre too.", "The U lowers the filled states of the shell that it acts on and raises the empty ones, so these figures depend on its size.", "The shares of the highest filled and the lowest empty state are means over any states that are degenerate with them. Those within 0.3 eV can differ, since a flatter band nearby can outweigh that state.", "The rest of the states lies in shells that aren't named, such as most elements' outer s, or in no orbital, as between the atoms. Most metals' empty p shells aren't projected on, so their neighbours' counts and shares take in part of that weight.", "The empty d shell of Ba is projected on for the shares, and not for the counts.", "The d shell of Ba is wide enough to take in part of the neighbours' states, so its weight in the filled states can be too high.", "These states are calculated without spin–orbit coupling, which would split Ba 5p and W 5d.", "The remaining notes are on the crystal's structure and ground state.", "The gap in r²SCAN+U may be too narrow, but a U on Mo or W can also open a gap in a crystal that is really a metal.", "The magnetic orders were compared without spin–orbit coupling, which is strong on W, and can change which is lowest.", "r²SCAN+U can choose the wrong magnetic order, or give one to a crystal that really has none.", "A U can give moments to a compound with one d electron that really has none, as it does the metal SrVO₃, and VO₂, whose ions really pair."], "caution": "The crystal's structure or ground state is in some doubt; see the notes after the results.", "structure": {"cell": {"a": 5.131, "b": 9.695, "c": 5.674, "beta": 92.83}, "sites": [["Ba", "2a", 0, 0, 0], ["W", "4h", 0, 0.3424, 0.5], ["O", "4i", 0.3948, 0, 0.697], ["O", "8j", 0.1922, 0.1902, 0.3121]], "relaxed_in": "r²SCAN+U (U = 3 eV on W)", "starting_structure": "a calculated one from the Alexandria database"}, "values": {"filled_shells": {"Ba 5p": {"electrons_per_atom": 5.9, "centre_eV": -12.05, "lower_mark_eV": -12.1, "upper_mark_eV": -11.1}, "W 5d": {"electrons_per_atom": 3.2, "centre_eV": -4.93, "lower_mark_eV": -6.8, "upper_mark_eV": -0.3}, "O 2p": {"electrons_per_atom": 4.9, "centre_eV": -4.23, "lower_mark_eV": -6.5, "upper_mark_eV": -2.6}}, "shares_within_0.3_eV_of_the_valence_band_top_percent": {"W 5d": 53, "O 2p": 41, "Ba 5d": 1, "the rest": 5}, "shares_within_0.3_eV_of_the_conduction_band_bottom_percent": {"W 5d": 74, "O 2p": 21, "Ba 5d": 1, "the rest": 4}, "shares_of_the_highest_filled_state_percent": {"W 5d": 48, "O 2p": 47, "Ba 5d": 1, "the rest": 4}, "shares_of_the_lowest_empty_state_percent": {"W 5d": 78, "O 2p": 17, "Ba 5d": 3, "the rest": 2}, "other_spins_edge_below_the_valence_band_top_eV": 2.16, "other_spins_edge_above_the_conduction_band_bottom_eV": 0.6, "top_and_bottom_have_opposite_spins": false}, "ground_state": {"method": "r²SCAN+U", "program": "our DFT code", "energy_above_hull_meV_per_atom": 68, "magnetic_order": "ferromagnetic", "kind_of_order_is_decided_in_this_method": false}, "notes_on_the_results": {"notes": ["The highest energy at which Ba 5p holds most of the states is −11.90 eV, and the next band begins 4.40 eV above that.", "The remaining notes are on the crystal's structure and ground state.", "One compound that might be among its lowest competing phases, W₈O₂₁ (from the Materials Project, space group Pbam, with 116 atoms in its primitive cell), went uncalculated, so the energy above the hull may be too low.", "The magnetic order is undecided, since the lowest states are too close to rank with confidence.", "The gap depends on the order: in r²SCAN+U and on the same k-points, another state, with opposed spins and no net moment, has a gap that is 0.10 eV wider.", "The electrons with a U may settle in several states, and this is the lowest that a search found in this cell.", "A U works against bonds between atoms of Mo or W, and favours moments in their place: in our tests with r²SCAN, it removed the pairs of MoO₂'s measured structure, and took the real La₂Mo₂O₇ from 9 to 67 meV per atom above the hull. Here such atoms have moments and lie near enough to bond, so those moments, the structure and any gap may be false, and the crystal may seem more stable than it is."]}, "run_times": {"this_property": ["Our DFT code, r²SCAN+U single point with density of states, 2 runs (9 atoms, 180 k-points, 1,440-point k-mesh for the density of states, spin-polarised): 26 to 31 s each on 16 vCPUs (AMD EPYC).", "Of these, the runs added for the analysis of the shells (methods run: r²SCAN+U) used 8.3 vCPU-minutes.", "Of these, the runs added for the analysis of the band edges (methods run: r²SCAN+U) used 6.9 vCPU-minutes.", "A calculation may also rest on runs that weren't added for it."]}}